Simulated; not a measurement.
{"formula": "Ni3Pt2Ga2", "space_group": "C2/m", "property": "orbital make-up of the electronic states", "method": {"name": "r²SCAN, with Löwdin's projections of the states", "program": "our DFT code", "known_error": "In our tests on 61 crystals, our DFT code and VASP agreed within 0.05 eV on a centre and 1 point on a share nine times in ten, but another choice of orbitals often changes a share by 10 to 60% of itself, and typically moves a centre by 0.1 eV, or by 0.3 for an early metal's d and 0.7 for a metal's p."}, "notes": ["Our DFT code projects the states on free atoms' orbitals, made orthogonal by Löwdin's method, and our own script averages over energy, so counts and shares are approximate.", "A shell's centre is the mean energy of the middle 80% of its filled states, over all its element's atoms, and its marks are the means around their 10% and 90% points. Its count includes its share of the bonds, so a formally empty shell has one too.", "Energies are from the Fermi level, and states are counted down to −12 eV, or −17 for Ga 4s and Ga 4p. A shell may have gaps between its marks, so its centre is a mean and needn't be a level. Weight in a distant band can pull a mark far out, and the centre too.", "Densities of states are of both spins, and are converged to about 5%, except beside narrow peaks and in dips. Those at the Fermi level are averaged over about 0.1 eV, so beside a steep edge they take in its tail.", "The rest of the states lies in shells that aren't named, such as most elements' outer s, or in no orbital, as between the atoms. Most metals' empty p shells aren't projected on, so their neighbours' counts and shares take in part of that weight.", "These states are calculated without spin–orbit coupling, which would split Pt 5d.", "The remaining notes are on the crystal's structure and ground state.", "r²SCAN can give a metal moments that are too large, or that the real one lacks, and can choose the wrong order."], "caution": "The crystal's structure or ground state is in some doubt; see the notes after the results.", "values": {"filled_shells": {"Ni 3d": {"electrons_per_atom": 8.8, "centre_eV": -1.71, "lower_mark_eV": -3.8, "upper_mark_eV": -0.5}, "Pt 5d": {"electrons_per_atom": 9.0, "centre_eV": -3.85, "lower_mark_eV": -5.9, "upper_mark_eV": -1.3}, "Ga 4s": {"electrons_per_atom": 1.1, "centre_eV": -7.57, "lower_mark_eV": -10.6, "upper_mark_eV": -2.2}, "Ga 4p": {"electrons_per_atom": 2.3, "centre_eV": -4.7, "lower_mark_eV": -8.8, "upper_mark_eV": -1.2}}, "states_at_the_fermi_level_per_eV_per_atom": 0.62, "mean_states_per_eV_per_atom_in_ranges_from_the_fermi_level": {"−1.5 to 0 eV": 1.51, "−0.3 to 0 eV": 0.84, "0 to 0.3 eV": 0.57, "0 to 1.5 eV": 0.43}, "shares_at_the_fermi_level_percent": {"Ni 3d": 65, "Pt 5d": 15, "Ga 4p": 9, "Ga 4s": 3, "the rest": 8}, "states_at_the_fermi_level_per_eV_per_atom_of_its_element": {"Ni 3d": 0.93, "Pt 5d": 0.33, "Ga 4s": 0.072, "Ga 4p": 0.19}}, "structure": {"cell": {"a": 8.563, "b": 3.491, "c": 6.101, "beta": 93.65}, "sites": [["Ni", "2a", 0, 0, 0], ["Ni", "4i", 0.2978, 0, 0.8822], ["Pt", "4i", 0.4123, 0, 0.2895], ["Ga", "4i", 0.1319, 0, 0.3882]], "relaxed_in": "r²SCAN", "starting_structure": "a calculated one from the Alexandria database"}, "ground_state": {"method": "r²SCAN", "program": "our DFT code", "energy_above_hull_meV_per_atom": 114, "magnetic_order": "ferromagnetic", "kind_of_order_is_decided_in_this_method": false}, "notes_on_the_results": {"notes": ["Within 1.5 eV of the Fermi level the density of states, per eV and atom and averaged over about 0.1 eV, is highest (2.00) at −0.85 eV. It stays above half of that from −2.93 to −0.23 eV, which reaches beyond those 1.5 eV. Within 1.5 eV of the Fermi level it is lowest (0.30) at the upper end of that range.", "The remaining notes are on the crystal's structure and ground state.", "The magnetic order is undecided, since the lowest states are too close to rank with confidence."]}, "run_times": {"this_property": ["Our DFT code, r²SCAN single point with density of states (7 atoms, 726 k-points, 4,400-point k-mesh for the density of states, spin-polarised): 64 s on 16 vCPUs (AMD EPYC)."]}}